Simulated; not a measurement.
{"what": "One Cl atom of 25 eV hits a monolayer of WS₂, along the normal, as an ion from a plasma would", "aimed_at": "point 1 of an evenly scattered sequence", "series": "Other records change one of the energy, the projectile, the angle, the aim and the surface.", "method": "Born–Oppenheimer dynamics on r²SCAN forces from plane-wave PAW DFT in VASP, at a cutoff of 400 eV, with the PAW files S_GW, W_sv_GW and Cl_h, the Γ point, Gaussian smearing of 0.08 eV and no dipole correction. Our script moved the atoms by velocity Verlet, with a varying time step. The slab was relaxed in r²SCAN, to forces of 0.01 eV/Å, and starts at rest, with no thermal or zero-point motion. The Cl arrives as a neutral atom with 25 eV far from the surface, and stands for an ion that has been neutralised on its way in. It starts spin-polarised, and the total spin is free to change. Atoms over 7.1 Å to the side of the first contact have a weak friction, which takes up what would have spread sideways, unless the projectile has touched them or they're off their sites. Spin-polarised states are tried as atoms come loose. They're also tried every 70 steps while a bond is broken. From 29 fs on, up to 32 more trials come every four steps while a recoil of B, C, N, O, S, Se, Mo or W that has been torn from its bonds has no moment, or has come back with a high spin (when a lower one is tried), and up to 20 of them every ten steps while a bond is broken and there's no spin. A torn recoil counts as loose. If a trial's state is lower, and the atom or group that gains the moment is loose, that gets the difference back as motion, having been pulled back by too high a state. Otherwise the difference is lost. Whatever comes clear of the slab is taken out of the cell, and its energy is corrected for the rest of its way by calculating it and the slab apart. The run ends 60 fs after the last atom had 1 eV or was on its way out, or at a limit of time or steps. It goes on for up to 510 fs after the hardest collision while a halogen, or a projectile heavier than He, is driven in and most of the energy is potential, since it may then rebound. If a bond has changed, or the slab has gained or lost an atom, it's then relaxed with its back held, which is a sudden quench. Any fall to another spin state that VASP made by itself, between trials, counts in the total's error.", "surface": "The sheet has the bulk crystal's lattice, and hangs free. For this impact it was repeated sideways, to 2.25 times the area. The cell is W₃₆S₇₂, over 313 Å², and 3.1 Å thick.", "known_errors": "This is one trajectory, and no yield or mean. The first collision changes smoothly with the aim and the energy, but what leaves and what damage stays can change wholly with a shift of a few tenths of an Å, as a real surface's vibrations would bring. The surface is undamaged, where one under a plasma is soon disordered. The electrons stay in their ground state, so an ion's neutralisation energy and any heating of the electrons are left out. Along the part of its path that lies no more than 1 Å outside the slab, Lindhard and Scharff's formula puts the projectile's loss to them at 0.7 eV (3% of its energy), which is only a rough guide for so slow an atom, and ignores the slab's gap, which should lessen it. The usual cells' sizes and frictions were tested with the learned potential NEP89 and a ZBL repulsion, on 780 impacts of Ar at 25 to 75 eV on 13 surfaces, against cells of about 800 to 1,500 atoms, which for the amorphous ones were wider but no deeper. The projectile's fate was the same in 97%, and the energy that it kept differed by a mean 0.4% of the impact's. Where either cell lost an atom off its top, both lost as many in about 70%. The counts of broken bonds differed by 28% of their mean. The sheet has no substrate, which would stiffen it, and could catch or send back what passes through. This sort of impact hasn't been checked against measurements.", "doubts": ["Some of these results are doubtful; see the notes after them."], "depths": "Depths count down from the host's top, which is the highest atom of its own elements in the slab at rest, outside any loose molecule, and are negative above that. Bonds are judged by distance.", "first_atoms_near_the_line_of_flight_in_r²SCAN": [{"atom": "S", "depth_Å": 0.0, "off_the_line_by_Å": 0.49, "bonded_to": "3 W", "its_shortest_bond_Å": 2.41, "Bader_charge_e": -0.7}, {"atom": "W", "depth_Å": 1.56, "off_the_line_by_Å": 1.42, "bonded_to": "6 S", "its_shortest_bond_Å": 2.41, "Bader_charge_e": 1.41}, {"atom": "W", "depth_Å": 1.56, "off_the_line_by_Å": 1.91, "bonded_to": "6 S", "its_shortest_bond_Å": 2.41, "Bader_charge_e": 1.41}, {"atom": "S", "depth_Å": 3.13, "off_the_line_by_Å": 0.49, "bonded_to": "3 W", "its_shortest_bond_Å": 2.41, "Bader_charge_e": -0.7}], "outcome_in_r²SCAN": "The Cl hasn't left by the end, when it's 0.4 Å above the host's top, with 0.8 eV of kinetic energy. Knocked out through the back: S. An atom was still fast at the end, so the slab wasn't relaxed.", "the_trajectory_in_r²SCAN": {"fs": 700, "steps": 245, "the_projectile's_greatest_depth_Å": 0.47, "its_closest_approaches_Å": {"S": 1.41, "W": 2.18}, "what_came_clear": [{"what": "S", "through": "the back", "clear_after_fs": 135, "from_depths_Å": [3.1], "kinetic_energy_far_away_eV": 1.06, "degrees_from_the_normal": 13, "cost_of_the_rest_of_its_way_when_taken_out_eV": 0.14}], "greatest_kinetic_energy_of_one_of_the_slab's_atoms_eV": {"S": {"in_the_trajectory": 15.63, "from_a_head-on_collision_of_two_free_atoms": 24.94}, "W": {"in_the_trajectory": 4.66, "from_a_head-on_collision_of_two_free_atoms": 13.55}}, "where_the_energy_is_at_the_end_eV": {"the_motion_of_all_that_left": 1.07, "the_motion_of_all_that_stayed": 9.47, "potential_energy": 10.98, "taken_up_by_friction": 3.12, "lost_by_the_total's_error": 0.37}, "some_steps": {"columns": ["fs", "the projectile's depth, Å", "its kinetic energy, eV", "its nearest atom, Å", "the slab's kinetic energy, eV", "the potential energy, eV"], "rows": [[0.8, -3.66, 25.3, "S 3.69", 0.0, -0.3], [6.1, -3.03, 25.47, "S 3.07", 0.0, -0.47], [11.5, -2.4, 25.65, "S 2.45", 0.0, -0.65], [16.8, -1.77, 24.17, "S 1.85", 0.03, 0.79], [23.0, -1.16, 8.84, "S 1.41", 5.14, 11.1], [24.3, -1.09, 5.56, "S 1.44", 9.09, 10.36], [45.5, -0.83, 0.81, "S 2.30", 10.36, 13.76], [84.8, -1.32, 0.73, "S 2.63", 9.55, 14.66], [238.9, -3.02, 0.01, "S 3.67", 6.75, 16.85], [407.5, -2.24, 0.24, "S 3.53", 5.28, 17.26], [587.0, -0.28, 1.18, "S 2.63", 5.96, 14.29], [697.6, -0.38, 0.81, "W 2.74", 8.04, 11.62]]}}, "the_hardest_collision": {"about": "The step with the greatest force on the projectile, before anything had left. Its potential energy counts from the slab at rest and the projectile far away, and is a single point in each method on r²SCAN's structures.", "fs": 23.0, "depth_Å": -1.16, "nearest_atom": "S", "distance_Å": 1.41, "r²SCAN_force_eV_per_Å": 54.2, "the_projectile's_kinetic_energy_eV": 8.84, "potential_energy_eV": {"r²SCAN": 11.1, "r²SCAN+rVV10": 10.93, "PBEsol": 10.4, "RPBE": 11.69}, "the_methods'_spread": "1.29 eV, which is 5% of the impact's energy"}, "starting_structure": {"about": "36 atoms at and beneath the first contact, relaxed in r²SCAN. All places are in Cartesian Å, with x and y from the aim, and z from the host's top. The line of flight crosses x = y = 0 at z = 2.00.", "cell": [[-9.512, 16.475, 0.0], [-9.512, -16.475, 0.0], [0.0, 0.0, 17.1]], "r²SCAN_gap_on_these_k-points_eV": 2.03, "atoms": ["S -0.49 -0.01 0.00", "S 2.68 -0.01 0.00", "S 1.10 2.73 0.00", "S 1.10 -2.76 0.00", "S -2.08 2.73 0.00", "S -2.08 -2.76 0.00", "S -3.66 -0.01 0.00", "S 4.27 2.73 0.00", "S 4.27 -2.76 0.00", "S -0.49 5.48 0.00", "S -0.49 -5.50 0.00", "S 5.85 -0.01 0.00", "S -5.25 2.73 0.00", "S -5.25 -2.76 0.00", "S 2.68 5.48 0.00", "W 1.09 0.90 -1.56", "W -0.49 -1.84 -1.56", "W -2.08 0.90 -1.56", "W 2.68 -1.84 -1.56", "W -0.49 3.65 -1.56", "W -3.66 -1.84 -1.56", "W 4.27 0.90 -1.56", "W 2.68 3.65 -1.56", "W 1.09 -4.59 -1.56", "W -2.08 -4.59 -1.56", "W -3.66 3.65 -1.56", "W -5.25 0.90 -1.56", "S -0.49 -0.01 -3.13", "S 2.68 -0.01 -3.13", "S 1.09 2.73 -3.13", "S 1.09 -2.76 -3.13", "S -2.08 2.73 -3.13", "S -2.08 -2.76 -3.13", "S -3.66 -0.01 -3.13", "S 4.27 2.73 -3.13", "S 4.27 -2.76 -3.13"]}, "notes_on_the_results": {"doubts": ["The run reached its limit of time at 700 fs, while an atom was still fast or loose or might rebound, so more might yet have happened."]}, "run_times": ["r²SCAN relaxation in VASP (108 atoms): 1,420 s on 32 vCPUs (Intel Xeon).", "single points of a free atom or molecule in VASP, in several spin states (r²SCAN), 2 runs (1 atoms): 28 to 58 s each on 16 vCPUs (AMD EPYC, Intel Xeon).", "a leg of a r²SCAN trajectory in VASP, 16 runs (109 atoms): 4,221 to 9,371 s each on 32 vCPUs (AMD EPYC, Intel Xeon).", "single points in VASP (r²SCAN, r²SCAN+rVV10, PBEsol, RPBE), 2 runs (108 to 109 atoms): 535 to 901 s each on 32 vCPUs (AMD EPYC, Intel Xeon).", "single points of a free atom or molecule in VASP, in several spin states (r²SCAN, r²SCAN+rVV10, PBEsol, RPBE) (1 atoms): 68 s on 16 vCPUs (AMD EPYC).", "r²SCAN single point in VASP, with Bader's charges by critic2 (108 atoms): 315 s on 32 vCPUs (AMD EPYC)."]}